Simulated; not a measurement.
{"material": "amorphous AlYO₃ on 4H-SiC", "family": "amorphous insulators on GaN and silicon carbide", "design": {"channel": "4H-SiC", "host": "Y", "guest": "Al", "share": 0.5, "nitrogen": 0}, "what": "one periodic stack of amorphous AlYO₃ and 4H-SiC(0001), with two interfaces", "formula": "Al20Y20C120H24O72Si120", "method": "Quenched from the melt with the learned potential PET-MAD, and partly relaxed in r²SCAN with the channel's inner planes held. The barriers use this stack's line-up, HSE06 edges for the channel, and dielectric-dependent PBE0 edges for the vibrating glass. The channel is two mirrored halves, whose backs are capped with hydrogen and face each other across a gap.", "check_against_measurements": {"summary": "Barriers for holes were compared with 18 photoemission values from three groups, mostly of simple oxides on GaN. A change of insulator within one group's values was 0.63 eV off, against 1.03 eV for predicting no change, but among the metal oxides alone it was hardly better than predicting no change. Barriers for electrons failed the same check (1.6 eV off, no better than no change), and oxynitrides, the interface's own dipole and the other properties are unchecked.", "properties": {"barrier for holes": {"bar": "missed, with an error in a change of 0.63 eV, where 0.5 was allowed and predicting no change gives 1.03", "least_change_taken_as_resolved": "0.65 eV"}}, "failed": {"barrier for electrons": "an error in a change of 1.63 eV, against a bar of 0.50 and 1.60 for predicting no change"}}, "known_limit": "Against 12 measured cases on GaN and SiC, ten of this method's conduction edges were within about 0.8 eV, as often high as low. MgO's was about 3 eV too low, and that of an oxide of Al and Ti 1.5 eV too high. So a change in the barrier for electrons between insulators was no better than predicting none.", "caveats": ["By our own rule, a cell is partly crystallised if its cations' strongest Bragg peak is over half a perfect crystal's. Glassy ones have 0.15 to 0.4 of it, and some lie between.", "The hybrid's gaps of these glasses can miss those of real films by about 2 eV either way. Silica's is 9.9 eV against a measured 8.9 (Afanas'ev and Stesmans, 2000), and MgO's barriers on GaN are 2.3 eV for holes and 0.1 for electrons, against a measured 1.2 and 2.8 (Supardan and colleagues, 2019)."], "against_photoemission": "This very pair wasn't compared. In the check's Al₂O₃ on 4H-SiC, the insulator's conduction edge over the channel's valence edge is 0.82 eV below one group's measured value, and the barrier for holes is 0.71 eV above one group's measured value. In the check's Al₂Hf₂O₇ on 4H-SiC, the insulator's conduction edge over the channel's valence edge is 0.24 eV below one group's measured value, and the barrier for holes is 1.01 eV above one group's measured value. This design may miss by another amount.", "quench_ps": 13.8, "partly_crystallised": false, "strongest_bragg_peak_of_the_cations": 0.225, "barriers_ev": {"electrons": 0.19, "holes": 3.091}, "r2scan_gap_at_one_k_point_ev": 2.586, "largest_force_left_ev_angstrom": 0.096, "structure_from_learned_potential": {"lattice_angstrom": [[9.228, 5.328, 0.0], [-9.228, 5.328, 0.0], [0.0, 0.0, 44.47]], "sites_fractional": [["Si", 0.9994, 0.5004, 0.6187], ["Si", 0.169, 0.8379, 0.6167], ["Si", 0.0021, 0.0019, 0.6185], ["Si", 0.1692, 0.3336, 0.6168], ["Si", 0.3349, 0.671, 0.6179], ["Si", 0.3369, 0.1706, 0.6154], ["Si", 0.5011, 0.4988, 0.6164], ["Si", 0.6685, 0.8316, 0.6166], ["Si", 0.5009, 0.0021, 0.6161], ["Si", 0.6666, 0.3317, 0.6149], ["Si", 0.8388, 0.6676, 0.6162], ["Si", 0.834, 0.1665, 0.6169], ["C", 0.1664, 0.6675, 0.6036], ["C", 0.3355, 0.0024, 0.6019], ["C", 0.1679, 0.1672, 0.6025], ["C", 0.3357, 0.5028, 0.6032], ["C", 0.5022, 0.8349, 0.6028], ["C", 0.5023, 0.3359, 0.6012], ["C", 0.6683, 0.6654, 0.6029], ["C", 0.8342, 0.9998, 0.603], ["C", 0.6682, 0.1661, 0.6019], ["C", 0.8349, 0.4993, 0.6023], ["C", 0.0022, 0.8362, 0.6024], ["C", 0.0013, 0.3344, 0.6035], ["Si", 0.1662, 0.6663, 0.5605], ["Si", 0.3334, 0.0002, 0.5596], ["Si", 0.1663, 0.1664, 0.56], ["Si", 0.3337, 0.5005, 0.5602], ["Si", 0.5002, 0.8335, 0.56], ["Si", 0.5002, 0.334, 0.5592], ["Si", 0.6668, 0.6664, 0.5599], ["Si", 0.8336, 1.0, 0.5602], ["Si", 0.667, 0.1662, 0.5595], ["Si", 0.834, 0.5, 0.5598], ["Si", 0.0004, 0.8341, 0.56], ["Si", 0.0, 0.3337, 0.5603], ["C", 0.1667, 0.5, 0.5456], ["C", 0.3333, 0.8333, 0.5456], ["C", 0.1667, 1.0, 0.5456], ["C", 0.3333, 0.3333, 0.5456], ["C", 0.5, 0.6667, 0.5456], ["C", 0.5, 0.1667, 0.5456], ["C", 0.6667, 0.5, 0.5456], ["C", 0.8333, 0.8333, 0.5456], ["C", 0.6667, 1.0, 0.5456], ["C", 0.8333, 0.3333, 0.5456], ["C", 0.0, 0.6667, 0.5456], ["C", 0.0, 0.1667, 0.5456], ["Si", 0.1667, 0.5, 0.503], ["Si", 0.3333, 0.8333, 0.503], ["Si", 0.1667, 1.0, 0.503], ["Si", 0.3333, 0.3333, 0.503], ["Si", 0.5, 0.6667, 0.503], ["Si", 0.5, 0.1667, 0.503], ["Si", 0.6667, 0.5, 0.503], ["Si", 0.8333, 0.8333, 0.503], ["Si", 0.6667, 1.0, 0.503], ["Si", 0.8333, 0.3333, 0.503], ["Si", 0.0, 0.6667, 0.503], ["Si", 0.0, 0.1667, 0.503], ["C", 0.1667, 0.6667, 0.4888], ["C", 0.3333, 0.0, 0.4888], ["C", 0.1667, 0.1667, 0.4888], ["C", 0.3333, 0.5, 0.4888], ["C", 0.5, 0.8333, 0.4888], ["C", 0.5, 0.3333, 0.4888], ["C", 0.6667, 0.6667, 0.4888], ["C", 0.8333, 0.0, 0.4888], ["C", 0.6667, 0.1667, 0.4888], ["C", 0.8333, 0.5, 0.4888], ["C", 0.0, 0.8333, 0.4888], ["C", 0.0, 0.3333, 0.4888], ["Si", 0.1667, 0.6667, 0.4464], ["Si", 0.3333, 0.0, 0.4464], ["Si", 0.1667, 0.1667, 0.4464], ["Si", 0.3333, 0.5, 0.4464], ["Si", 0.5, 0.8333, 0.4464], ["Si", 0.5, 0.3333, 0.4464], ["Si", 0.6667, 0.6667, 0.4464], ["Si", 0.8333, 0.0, 0.4464], ["Si", 0.6667, 0.1667, 0.4464], ["Si", 0.8333, 0.5, 0.4464], ["Si", 0.0, 0.8333, 0.4464], ["Si", 0.0, 0.3333, 0.4464], ["C", 1.0, 0.5, 0.4323], ["C", 0.1667, 0.8333, 0.4323], ["C", 0.0, 0.0, 0.4323], ["C", 0.1667, 0.3333, 0.4323], ["C", 0.3333, 0.6667, 0.4323], ["C", 0.3333, 0.1667, 0.4323], ["C", 0.5, 0.5, 0.4323], ["C", 0.6667, 0.8333, 0.4323], ["C", 0.5, 1.0, 0.4323], ["C", 0.6667, 0.3333, 0.4323], ["C", 0.8333, 0.6667, 0.4323], ["C", 0.8333, 0.1667, 0.4323], ["Si", 1.0, 0.5, 0.3898], ["Si", 0.1667, 0.8333, 0.3898], ["Si", 0.0, 0.0, 0.3898], ["Si", 0.1667, 0.3333, 0.3898], ["Si", 0.3333, 0.6667, 0.3898], ["Si", 0.3333, 0.1667, 0.3898], ["Si", 0.5, 0.5, 0.3898], ["Si", 0.6667, 0.8333, 0.3898], ["Si", 0.5, 1.0, 0.3898], ["Si", 0.6667, 0.3333, 0.3898], ["Si", 0.8333, 0.6667, 0.3898], ["Si", 0.8333, 0.1667, 0.3898], ["C", 0.1667, 0.6667, 0.3756], ["C", 0.3333, 0.0, 0.3756], ["C", 0.1667, 0.1667, 0.3756], ["C", 0.3333, 0.5, 0.3756], ["C", 0.5, 0.8333, 0.3756], ["C", 0.5, 0.3333, 0.3756], ["C", 0.6667, 0.6667, 0.3756], ["C", 0.8333, 0.0, 0.3756], ["C", 0.6667, 0.1667, 0.3756], ["C", 0.8333, 0.5, 0.3756], ["C", 0.0, 0.8333, 0.3756], ["C", 0.0, 0.3333, 0.3756], ["H", 0.1667, 0.6667, 0.3515], ["H", 0.3333, 0.0, 0.3515], ["H", 0.1667, 0.1667, 0.3515], ["H", 0.3333, 0.5, 0.3515], ["H", 0.5, 0.8333, 0.3515], ["H", 0.5, 0.3333, 0.3515], ["H", 0.6667, 0.6667, 0.3515], ["H", 0.8333, 0.0, 0.3515], ["H", 0.6667, 0.1667, 0.3515], ["H", 0.8333, 0.5, 0.3515], ["H", 0.0, 0.8333, 0.3515], ["H", 0.0, 0.3333, 0.3515], ["Si", 0.9927, 0.4993, 0.9999], ["Si", 0.171, 0.8367, 0.0013], ["Si", 0.0081, 0.0067, 0.9985], ["Si", 0.1667, 0.3389, 0.0], ["Si", 0.332, 0.6717, 0.9986], ["Si", 0.3379, 0.1693, 0.0009], ["Si", 0.498, 0.5004, 0.9993], ["Si", 0.6704, 0.8369, 0.9987], ["Si", 0.5012, 0.0064, 0.0003], ["Si", 0.6674, 0.3378, 0.0018], ["Si", 0.8405, 0.6754, 0.9998], ["Si", 0.8352, 0.1697, 0.9996], ["C", 0.1643, 0.6657, 0.0138], ["C", 0.3362, 0.003, 0.0152], ["C", 0.1713, 0.1731, 0.0136], ["C", 0.3341, 0.506, 0.0133], ["C", 0.5015, 0.8376, 0.0124], ["C", 0.5008, 0.3367, 0.0148], ["C", 0.6682, 0.669, 0.0129], ["C", 0.8372, 0.0025, 0.013], ["C", 0.6677, 0.1695, 0.0143], ["C", 0.8327, 0.505, 0.0145], ["C", 0.0051, 0.8395, 0.0142], ["C", 0.9995, 0.3365, 0.0142], ["Si", 0.1661, 0.6658, 0.0565], ["Si", 0.3339, 0.0005, 0.0572], ["Si", 0.1671, 0.1676, 0.0563], ["Si", 0.3334, 0.5014, 0.0562], ["Si", 0.5002, 0.8339, 0.056], ["Si", 0.5001, 0.3341, 0.057], ["Si", 0.667, 0.6671, 0.056], ["Si", 0.8342, 0.0002, 0.056], ["Si", 0.6666, 0.1667, 0.0568], ["Si", 0.8333, 0.5011, 0.0569], ["Si", 0.0006, 0.8346, 0.0566], ["Si", 0.9999, 0.3338, 0.0566], ["C", 0.1667, 0.5, 0.0707], ["C", 0.3333, 0.8333, 0.0707], ["C", 0.1667, 1.0, 0.0707], ["C", 0.3333, 0.3333, 0.0707], ["C", 0.5, 0.6667, 0.0707], ["C", 0.5, 0.1667, 0.0707], ["C", 0.6667, 0.5, 0.0707], ["C", 0.8333, 0.8333, 0.0707], ["C", 0.6667, 1.0, 0.0707], ["C", 0.8333, 0.3333, 0.0707], ["C", 0.0, 0.6667, 0.0707], ["C", 0.0, 0.1667, 0.0707], ["Si", 0.1667, 0.5, 0.1132], ["Si", 0.3333, 0.8333, 0.1132], ["Si", 0.1667, 1.0, 0.1132], ["Si", 0.3333, 0.3333, 0.1132], ["Si", 0.5, 0.6667, 0.1132], ["Si", 0.5, 0.1667, 0.1132], ["Si", 0.6667, 0.5, 0.1132], ["Si", 0.8333, 0.8333, 0.1132], ["Si", 0.6667, 1.0, 0.1132], ["Si", 0.8333, 0.3333, 0.1132], ["Si", 0.0, 0.6667, 0.1132], ["Si", 0.0, 0.1667, 0.1132], ["C", 0.1667, 0.6667, 0.1274], ["C", 0.3333, 0.0, 0.1274], ["C", 0.1667, 0.1667, 0.1274], ["C", 0.3333, 0.5, 0.1274], ["C", 0.5, 0.8333, 0.1274], ["C", 0.5, 0.3333, 0.1274], ["C", 0.6667, 0.6667, 0.1274], ["C", 0.8333, 0.0, 0.1274], ["C", 0.6667, 0.1667, 0.1274], ["C", 0.8333, 0.5, 0.1274], ["C", 0.0, 0.8333, 0.1274], ["C", 0.0, 0.3333, 0.1274], ["Si", 0.1667, 0.6667, 0.1699], ["Si", 0.3333, 0.0, 0.1699], ["Si", 0.1667, 0.1667, 0.1699], ["Si", 0.3333, 0.5, 0.1699], ["Si", 0.5, 0.8333, 0.1699], ["Si", 0.5, 0.3333, 0.1699], ["Si", 0.6667, 0.6667, 0.1699], ["Si", 0.8333, 0.0, 0.1699], ["Si", 0.6667, 0.1667, 0.1699], ["Si", 0.8333, 0.5, 0.1699], ["Si", 0.0, 0.8333, 0.1699], ["Si", 0.0, 0.3333, 0.1699], ["C", 1.0, 0.5, 0.1839], ["C", 0.1667, 0.8333, 0.1839], ["C", 0.0, 0.0, 0.1839], ["C", 0.1667, 0.3333, 0.1839], ["C", 0.3333, 0.6667, 0.1839], ["C", 0.3333, 0.1667, 0.1839], ["C", 0.5, 0.5, 0.1839], ["C", 0.6667, 0.8333, 0.1839], ["C", 0.5, 1.0, 0.1839], ["C", 0.6667, 0.3333, 0.1839], ["C", 0.8333, 0.6667, 0.1839], ["C", 0.8333, 0.1667, 0.1839], ["Si", 1.0, 0.5, 0.2265], ["Si", 0.1667, 0.8333, 0.2265], ["Si", 0.0, 0.0, 0.2265], ["Si", 0.1667, 0.3333, 0.2265], ["Si", 0.3333, 0.6667, 0.2265], ["Si", 0.3333, 0.1667, 0.2265], ["Si", 0.5, 0.5, 0.2265], ["Si", 0.6667, 0.8333, 0.2265], ["Si", 0.5, 1.0, 0.2265], ["Si", 0.6667, 0.3333, 0.2265], ["Si", 0.8333, 0.6667, 0.2265], ["Si", 0.8333, 0.1667, 0.2265], ["C", 0.1667, 0.6667, 0.2407], ["C", 0.3333, 0.0, 0.2407], ["C", 0.1667, 0.1667, 0.2407], ["C", 0.3333, 0.5, 0.2407], ["C", 0.5, 0.8333, 0.2407], ["C", 0.5, 0.3333, 0.2407], ["C", 0.6667, 0.6667, 0.2407], ["C", 0.8333, 0.0, 0.2407], ["C", 0.6667, 0.1667, 0.2407], ["C", 0.8333, 0.5, 0.2407], ["C", 0.0, 0.8333, 0.2407], ["C", 0.0, 0.3333, 0.2407], ["H", 0.1667, 0.6667, 0.2647], ["H", 0.3333, 0.0, 0.2647], ["H", 0.1667, 0.1667, 0.2647], ["H", 0.3333, 0.5, 0.2647], ["H", 0.5, 0.8333, 0.2647], ["H", 0.5, 0.3333, 0.2647], ["H", 0.6667, 0.6667, 0.2647], ["H", 0.8333, 0.0, 0.2647], ["H", 0.6667, 0.1667, 0.2647], ["H", 0.8333, 0.5, 0.2647], ["H", 0.0, 0.8333, 0.2647], ["H", 0.0, 0.3333, 0.2647], ["O", 0.5635, 0.6374, 0.7772], ["Al", 0.5082, 0.1912, 0.8267], ["Y", 0.3723, 0.8896, 0.8714], ["O", 0.547, 0.8624, 0.7796], ["Y", 0.6671, 0.6454, 0.9357], ["O", 0.3018, 0.3273, 0.7562], ["O", 0.4904, 0.4921, 0.9628], ["Al", 0.1449, 0.166, 0.7644], ["O", 0.1712, 0.0613, 0.7935], ["O", 0.2791, 0.581, 0.8001], ["O", 0.2436, 0.8129, 0.7759], ["O", 0.5114, 0.5764, 0.7176], ["Al", 0.2664, 0.9562, 0.7995], ["Y", 0.0173, 0.1739, 0.687], ["Y", 0.7007, 0.015, 0.9302], ["O", 0.4672, 0.0517, 0.797], ["O", 0.5677, 0.3543, 0.8537], ["Al", 0.9364, 0.282, 0.8019], ["O", 0.1093, 0.0592, 0.902], ["O", 0.9863, 0.4994, 0.6559], ["O", 0.763, 0.1318, 0.7997], ["O", 0.0338, 0.016, 0.9621], ["Al", 0.4687, 0.6981, 0.8044], ["Y", 0.142, 0.4968, 0.9323], ["O", 0.4482, 0.2576, 0.9123], ["O", 0.8322, 0.8289, 0.8986], ["O", 0.7875, 0.7282, 0.8254], ["Al", 0.7386, 0.6751, 0.7869], ["O", 0.652, 0.3181, 0.6518], ["O", 0.9566, 0.5183, 0.7214], ["O", 0.7054, 0.8644, 0.7276], ["Al", 0.3452, 0.8483, 0.9407], ["O", 0.0522, 0.2417, 0.783], ["O", 0.2292, 0.6744, 0.8549], ["O", 0.2048, 0.8415, 0.7154], ["Y", 0.322, 0.5154, 0.6841], ["O", 0.2309, 0.8469, 0.9106], ["O", 0.4786, 0.5732, 0.8332], ["O", 0.9936, 0.3646, 0.8379], ["O", 0.0915, 0.8226, 0.8192], ["Al", 0.3232, 0.8264, 0.7398], ["O", 0.968, 0.4418, 0.7809], ["O", 0.0057, 0.0108, 0.8432], ["O", 0.8077, 0.1513, 0.7104], ["O", 0.9669, 0.4868, 0.9629], ["O", 0.0354, 0.0688, 0.7332], ["Al", 0.5184, 0.1947, 0.9418], ["Al", 0.8097, 0.3922, 0.9345], ["O", 0.3211, 0.6858, 0.9609], ["Al", 0.9506, 0.005, 0.8827], ["O", 0.6651, 0.3327, 0.9646], ["Al", 0.5771, 0.4069, 0.8917], ["Y", 0.6441, 0.9728, 0.6822], ["O", 0.3525, 0.677, 0.736], ["O", 0.1761, 0.8515, 0.6533], ["O", 0.5005, 0.4864, 0.6549], ["Y", 0.1871, 0.4546, 0.7554], ["Y", 0.0436, 0.8599, 0.9312], ["O", 0.5027, 0.3176, 0.7997], ["Al", 0.5171, 0.3367, 0.6734], ["Al", 0.5373, 0.7195, 0.7434], ["O", 0.2803, 0.2999, 0.8391], ["Y", 0.3409, 0.0164, 0.685], ["O", 0.8291, 0.1711, 0.9635], ["Al", 0.4652, 0.4047, 0.8281], ["Al", 0.5904, 0.9953, 0.8131], ["O", 0.671, 0.8348, 0.9616], ["Al", 0.9627, 0.8765, 0.8136], ["Y", 0.6739, 0.0842, 0.7511], ["O", 0.1365, 0.3796, 0.7105], ["O", 0.1651, 0.3477, 0.9631], ["Y", 0.7011, 0.6699, 0.686], ["O", 0.6689, 0.2052, 0.9174], ["O", 0.2227, 0.4036, 0.9006], ["O", 0.5965, 0.1095, 0.8471], ["O", 0.5005, 0.0055, 0.6535], ["O", 0.8496, 0.6695, 0.6526], ["O", 0.6672, 0.8206, 0.6541], ["Y", 0.8092, 0.2584, 0.8726], ["O", 0.8954, 0.7735, 0.7128], ["O", 0.7362, 0.4886, 0.914], ["Y", 0.5277, 0.3809, 0.7442], ["O", 0.358, 0.1684, 0.9642], ["O", 0.8356, 0.0781, 0.8862], ["O", 0.1912, 0.8427, 0.9648], ["O", 0.3199, 0.0574, 0.8398], ["Y", 0.8126, 0.3488, 0.6888], ["Y", 0.2309, 0.4679, 0.8548], ["O", 0.4252, 0.2296, 0.7062], ["O", 0.1748, 0.3346, 0.6536], ["O", 0.4823, 0.8664, 0.9112], ["O", 0.4876, 0.9654, 0.7204], ["O", 0.552, 0.5604, 0.8919], ["O", 0.5366, 0.8374, 0.8364], ["O", 0.8275, 0.1644, 0.6543], ["O", 0.6712, 0.4557, 0.6986], ["O", 0.3592, 0.1877, 0.6519], ["O", 0.0032, 0.0131, 0.6548], ["Al", 0.8518, 0.4615, 0.7538], ["O", 0.4925, 0.0132, 0.9612], ["Y", 0.0238, 0.6974, 0.6875], ["Y", 0.111, 0.633, 0.8119], ["Y", 0.6535, 0.7406, 0.8621], ["O", 0.7687, 0.5512, 0.7695], ["O", 0.34, 0.6771, 0.6545], ["O", 0.8816, 0.8537, 0.7766], ["Y", 0.2465, 0.245, 0.93], ["Al", 0.888, 0.8936, 0.7372], ["Al", 0.194, 0.1175, 0.8336], ["O", 0.8582, 0.6917, 0.9629], ["O", 0.6964, 0.2942, 0.7459], ["O", 0.9423, 0.4105, 0.907]]}, "structure_after_r2scan": {"lattice_angstrom": [[9.228, 5.328, 0.0], [-9.228, 5.328, 0.0], [0.0, 0.0, 44.47]], "sites_fractional": [["Si", 0.9965, 0.4968, 0.6184], ["Si", 0.1657, 0.8335, 0.6164], ["Si", 0.0002, 0.9987, 0.618], ["Si", 0.166, 0.3298, 0.6166], ["Si", 0.3331, 0.6678, 0.6178], ["Si", 0.3342, 0.1669, 0.6151], ["Si", 0.4982, 0.4951, 0.6161], ["Si", 0.6665, 0.8283, 0.6163], ["Si", 0.4984, 0.9993, 0.6158], ["Si", 0.6642, 0.3287, 0.6146], ["Si", 0.8357, 0.6644, 0.616], ["Si", 0.8315, 0.1631, 0.6166], ["C", 0.1647, 0.6643, 0.6035], ["C", 0.3327, 0.9988, 0.6019], ["C", 0.1661, 0.1645, 0.6023], ["C", 0.3331, 0.4995, 0.6032], ["C", 0.5004, 0.8323, 0.6028], ["C", 0.4999, 0.3326, 0.601], ["C", 0.6658, 0.6623, 0.6027], ["C", 0.8324, 0.997, 0.6029], ["C", 0.6662, 0.1637, 0.6018], ["C", 0.8324, 0.4966, 0.6022], ["C", 0.9997, 0.833, 0.6023], ["C", 0.9989, 0.3314, 0.6033], ["Si", 0.1659, 0.6658, 0.5604], ["Si", 0.333, 0.9996, 0.5596], ["Si", 0.1662, 0.1659, 0.5599], ["Si", 0.3333, 0.5, 0.5602], ["Si", 0.5, 0.8332, 0.56], ["Si", 0.5, 0.3336, 0.5591], ["Si", 0.6664, 0.6657, 0.5599], ["Si", 0.8333, 0.9995, 0.5601], ["Si", 0.6668, 0.1659, 0.5595], ["Si", 0.8336, 0.4995, 0.5598], ["Si", 0.0, 0.8337, 0.56], ["Si", 0.9997, 0.3332, 0.5603], ["C", 0.1667, 0.5, 0.5456], ["C", 0.3333, 0.8333, 0.5456], ["C", 0.1667, 1.0, 0.5456], ["C", 0.3333, 0.3333, 0.5456], ["C", 0.5, 0.6667, 0.5456], ["C", 0.5, 0.1667, 0.5456], ["C", 0.6667, 0.5, 0.5456], ["C", 0.8333, 0.8333, 0.5456], ["C", 0.6667, 1.0, 0.5456], ["C", 0.8333, 0.3333, 0.5456], ["C", 0.0, 0.6667, 0.5456], ["C", 0.0, 0.1667, 0.5456], ["Si", 0.1667, 0.5, 0.503], ["Si", 0.3333, 0.8333, 0.503], ["Si", 0.1667, 1.0, 0.503], ["Si", 0.3333, 0.3333, 0.503], ["Si", 0.5, 0.6667, 0.503], ["Si", 0.5, 0.1667, 0.503], ["Si", 0.6667, 0.5, 0.503], ["Si", 0.8333, 0.8333, 0.503], ["Si", 0.6667, 1.0, 0.503], ["Si", 0.8333, 0.3333, 0.503], ["Si", 0.0, 0.6667, 0.503], ["Si", 0.0, 0.1667, 0.503], ["C", 0.1667, 0.6667, 0.4888], ["C", 0.3333, 0.0, 0.4888], ["C", 0.1667, 0.1667, 0.4888], ["C", 0.3333, 0.5, 0.4888], ["C", 0.5, 0.8333, 0.4888], ["C", 0.5, 0.3333, 0.4888], ["C", 0.6667, 0.6667, 0.4888], ["C", 0.8333, 0.0, 0.4888], ["C", 0.6667, 0.1667, 0.4888], ["C", 0.8333, 0.5, 0.4888], ["C", 0.0, 0.8333, 0.4888], ["C", 0.0, 0.3333, 0.4888], ["Si", 0.1667, 0.6667, 0.4464], ["Si", 0.3333, 0.0, 0.4464], ["Si", 0.1667, 0.1667, 0.4464], ["Si", 0.3333, 0.5, 0.4464], ["Si", 0.5, 0.8333, 0.4464], ["Si", 0.5, 0.3333, 0.4464], ["Si", 0.6667, 0.6667, 0.4464], ["Si", 0.8333, 0.0, 0.4464], ["Si", 0.6667, 0.1667, 0.4464], ["Si", 0.8333, 0.5, 0.4464], ["Si", 0.0, 0.8333, 0.4464], ["Si", 0.0, 0.3333, 0.4464], ["C", 1.0, 0.5, 0.4323], ["C", 0.1667, 0.8333, 0.4323], ["C", 0.0, 0.0, 0.4323], ["C", 0.1667, 0.3333, 0.4323], ["C", 0.3333, 0.6667, 0.4323], ["C", 0.3333, 0.1667, 0.4323], ["C", 0.5, 0.5, 0.4323], ["C", 0.6667, 0.8333, 0.4323], ["C", 0.5, 1.0, 0.4323], ["C", 0.6667, 0.3333, 0.4323], ["C", 0.8333, 0.6667, 0.4323], ["C", 0.8333, 0.1667, 0.4323], ["Si", 1.0, 0.5, 0.3898], ["Si", 0.1667, 0.8333, 0.3898], ["Si", 0.0, 0.0, 0.3898], ["Si", 0.1667, 0.3333, 0.3898], ["Si", 0.3333, 0.6667, 0.3898], ["Si", 0.3333, 0.1667, 0.3898], ["Si", 0.5, 0.5, 0.3898], ["Si", 0.6667, 0.8333, 0.3898], ["Si", 0.5, 1.0, 0.3898], ["Si", 0.6667, 0.3333, 0.3898], ["Si", 0.8333, 0.6667, 0.3898], ["Si", 0.8333, 0.1667, 0.3898], ["C", 0.1667, 0.6667, 0.3756], ["C", 0.3333, 0.0, 0.3756], ["C", 0.1667, 0.1667, 0.3756], ["C", 0.3333, 0.5, 0.3756], ["C", 0.5, 0.8333, 0.3756], ["C", 0.5, 0.3333, 0.3756], ["C", 0.6667, 0.6667, 0.3756], ["C", 0.8333, 0.0, 0.3756], ["C", 0.6667, 0.1667, 0.3756], ["C", 0.8333, 0.5, 0.3756], ["C", 0.0, 0.8333, 0.3756], ["C", 0.0, 0.3333, 0.3756], ["H", 0.1667, 0.6667, 0.3515], ["H", 0.3333, 0.0, 0.3515], ["H", 0.1667, 0.1667, 0.3515], ["H", 0.3333, 0.5, 0.3515], ["H", 0.5, 0.8333, 0.3515], ["H", 0.5, 0.3333, 0.3515], ["H", 0.6667, 0.6667, 0.3515], ["H", 0.8333, 0.0, 0.3515], ["H", 0.6667, 0.1667, 0.3515], ["H", 0.8333, 0.5, 0.3515], ["H", 0.0, 0.8333, 0.3515], ["H", 0.0, 0.3333, 0.3515], ["Si", 0.9916, 0.4972, 0.9995], ["Si", 0.17, 0.8354, 0.0013], ["Si", 0.0065, 0.0042, 0.9981], ["Si", 0.1651, 0.3367, 0.9997], ["Si", 0.3303, 0.6683, 0.9988], ["Si", 0.3364, 0.1673, 0.0012], ["Si", 0.4964, 0.4975, 0.9994], ["Si", 0.6681, 0.8338, 0.9986], ["Si", 0.4989, 0.0032, 0.0004], ["Si", 0.6657, 0.3349, 0.0017], ["Si", 0.8377, 0.6718, 0.9997], ["Si", 0.8335, 0.1676, 0.9992], ["C", 0.1629, 0.664, 0.0136], ["C", 0.3345, 0.001, 0.0153], ["C", 0.1694, 0.1708, 0.0133], ["C", 0.3326, 0.5033, 0.0133], ["C", 0.4999, 0.835, 0.0124], ["C", 0.4999, 0.3345, 0.0149], ["C", 0.6666, 0.6669, 0.013], ["C", 0.8357, 0.0005, 0.0126], ["C", 0.6662, 0.1672, 0.0142], ["C", 0.8313, 0.5024, 0.0143], ["C", 0.0032, 0.8369, 0.0139], ["C", 0.9982, 0.3343, 0.0138], ["Si", 0.1656, 0.6653, 0.0564], ["Si", 0.3338, 0.0003, 0.0572], ["Si", 0.1669, 0.1673, 0.0562], ["Si", 0.3331, 0.5008, 0.0562], ["Si", 0.5, 0.8335, 0.056], ["Si", 0.4999, 0.3337, 0.0569], ["Si", 0.6667, 0.6667, 0.056], ["Si", 0.8341, 0.9999, 0.0557], ["Si", 0.6663, 0.1662, 0.0567], ["Si", 0.833, 0.5006, 0.0567], ["Si", 0.0004, 0.8341, 0.0564], ["Si", 0.9997, 0.3335, 0.0563], ["C", 0.1667, 0.5, 0.0707], ["C", 0.3333, 0.8333, 0.0707], ["C", 0.1667, 1.0, 0.0707], ["C", 0.3333, 0.3333, 0.0707], ["C", 0.5, 0.6667, 0.0707], ["C", 0.5, 0.1667, 0.0707], ["C", 0.6667, 0.5, 0.0707], ["C", 0.8333, 0.8333, 0.0707], ["C", 0.6667, 1.0, 0.0707], ["C", 0.8333, 0.3333, 0.0707], ["C", 0.0, 0.6667, 0.0707], ["C", 0.0, 0.1667, 0.0707], ["Si", 0.1667, 0.5, 0.1132], ["Si", 0.3333, 0.8333, 0.1132], ["Si", 0.1667, 1.0, 0.1132], ["Si", 0.3333, 0.3333, 0.1132], ["Si", 0.5, 0.6667, 0.1132], ["Si", 0.5, 0.1667, 0.1132], ["Si", 0.6667, 0.5, 0.1132], ["Si", 0.8333, 0.8333, 0.1132], ["Si", 0.6667, 1.0, 0.1132], ["Si", 0.8333, 0.3333, 0.1132], ["Si", 0.0, 0.6667, 0.1132], ["Si", 0.0, 0.1667, 0.1132], ["C", 0.1667, 0.6667, 0.1274], ["C", 0.3333, 0.0, 0.1274], ["C", 0.1667, 0.1667, 0.1274], ["C", 0.3333, 0.5, 0.1274], ["C", 0.5, 0.8333, 0.1274], ["C", 0.5, 0.3333, 0.1274], ["C", 0.6667, 0.6667, 0.1274], ["C", 0.8333, 0.0, 0.1274], ["C", 0.6667, 0.1667, 0.1274], ["C", 0.8333, 0.5, 0.1274], ["C", 0.0, 0.8333, 0.1274], ["C", 0.0, 0.3333, 0.1274], ["Si", 0.1667, 0.6667, 0.1699], ["Si", 0.3333, 0.0, 0.1699], ["Si", 0.1667, 0.1667, 0.1699], ["Si", 0.3333, 0.5, 0.1699], ["Si", 0.5, 0.8333, 0.1699], ["Si", 0.5, 0.3333, 0.1699], ["Si", 0.6667, 0.6667, 0.1699], ["Si", 0.8333, 0.0, 0.1699], ["Si", 0.6667, 0.1667, 0.1699], ["Si", 0.8333, 0.5, 0.1699], ["Si", 0.0, 0.8333, 0.1699], ["Si", 0.0, 0.3333, 0.1699], ["C", 1.0, 0.5, 0.1839], ["C", 0.1667, 0.8333, 0.1839], ["C", 0.0, 0.0, 0.1839], ["C", 0.1667, 0.3333, 0.1839], ["C", 0.3333, 0.6667, 0.1839], ["C", 0.3333, 0.1667, 0.1839], ["C", 0.5, 0.5, 0.1839], ["C", 0.6667, 0.8333, 0.1839], ["C", 0.5, 1.0, 0.1839], ["C", 0.6667, 0.3333, 0.1839], ["C", 0.8333, 0.6667, 0.1839], ["C", 0.8333, 0.1667, 0.1839], ["Si", 1.0, 0.5, 0.2265], ["Si", 0.1667, 0.8333, 0.2265], ["Si", 0.0, 0.0, 0.2265], ["Si", 0.1667, 0.3333, 0.2265], ["Si", 0.3333, 0.6667, 0.2265], ["Si", 0.3333, 0.1667, 0.2265], ["Si", 0.5, 0.5, 0.2265], ["Si", 0.6667, 0.8333, 0.2265], ["Si", 0.5, 1.0, 0.2265], ["Si", 0.6667, 0.3333, 0.2265], ["Si", 0.8333, 0.6667, 0.2265], ["Si", 0.8333, 0.1667, 0.2265], ["C", 0.1667, 0.6667, 0.2407], ["C", 0.3333, 0.0, 0.2407], ["C", 0.1667, 0.1667, 0.2407], ["C", 0.3333, 0.5, 0.2407], ["C", 0.5, 0.8333, 0.2407], ["C", 0.5, 0.3333, 0.2407], ["C", 0.6667, 0.6667, 0.2407], ["C", 0.8333, 0.0, 0.2407], ["C", 0.6667, 0.1667, 0.2407], ["C", 0.8333, 0.5, 0.2407], ["C", 0.0, 0.8333, 0.2407], ["C", 0.0, 0.3333, 0.2407], ["H", 0.1667, 0.6667, 0.2647], ["H", 0.3333, 0.0, 0.2647], ["H", 0.1667, 0.1667, 0.2647], ["H", 0.3333, 0.5, 0.2647], ["H", 0.5, 0.8333, 0.2647], ["H", 0.5, 0.3333, 0.2647], ["H", 0.6667, 0.6667, 0.2647], ["H", 0.8333, 0.0, 0.2647], ["H", 0.6667, 0.1667, 0.2647], ["H", 0.8333, 0.5, 0.2647], ["H", 0.0, 0.8333, 0.2647], ["H", 0.0, 0.3333, 0.2647], ["O", 0.5525, 0.6214, 0.7768], ["Al", 0.4955, 0.1711, 0.8273], ["Y", 0.3563, 0.8702, 0.8717], ["O", 0.5332, 0.844, 0.779], ["Y", 0.6599, 0.637, 0.9353], ["O", 0.2904, 0.3098, 0.7561], ["O", 0.4886, 0.4873, 0.963], ["Al", 0.1339, 0.1497, 0.7651], ["O", 0.1591, 0.043, 0.7941], ["O", 0.2675, 0.5641, 0.7998], ["O", 0.2287, 0.7946, 0.7752], ["O", 0.5017, 0.5653, 0.7175], ["Al", 0.2524, 0.9357, 0.7995], ["Y", 0.0096, 0.1634, 0.6867], ["Y", 0.6951, 0.0079, 0.9306], ["O", 0.451, 0.0293, 0.7979], ["O", 0.5549, 0.336, 0.8542], ["Al", 0.9235, 0.265, 0.8015], ["O", 0.1014, 0.0407, 0.9014], ["O", 0.9816, 0.4929, 0.6556], ["O", 0.7512, 0.1135, 0.7987], ["O", 0.0318, 0.0109, 0.9615], ["Al", 0.4572, 0.6797, 0.8044], ["Y", 0.139, 0.4935, 0.9314], ["O", 0.4376, 0.2439, 0.9125], ["O", 0.8188, 0.8154, 0.8983], ["O", 0.7764, 0.709, 0.8251], ["Al", 0.7272, 0.658, 0.7867], ["O", 0.6481, 0.314, 0.6514], ["O", 0.9461, 0.5065, 0.7208], ["O", 0.6949, 0.8521, 0.7278], ["Al", 0.3387, 0.8381, 0.9412], ["O", 0.0434, 0.2268, 0.7838], ["O", 0.2209, 0.6567, 0.8543], ["O", 0.1958, 0.8305, 0.7148], ["Y", 0.3132, 0.5063, 0.6839], ["O", 0.2102, 0.8051, 0.9111], ["O", 0.4665, 0.5538, 0.8328], ["O", 0.9792, 0.3508, 0.8372], ["O", 0.0796, 0.8034, 0.8193], ["Al", 0.311, 0.8111, 0.7393], ["O", 0.9562, 0.4235, 0.7799], ["O", 0.9925, 0.9913, 0.8434], ["O", 0.7977, 0.1378, 0.7099], ["O", 0.9657, 0.4846, 0.9623], ["O", 0.0248, 0.0554, 0.7337], ["Al", 0.5132, 0.1882, 0.9423], ["Al", 0.8053, 0.3837, 0.9345], ["O", 0.3187, 0.6796, 0.9612], ["Al", 0.9406, 0.9901, 0.8829], ["O", 0.6615, 0.3274, 0.9644], ["Al", 0.5675, 0.3927, 0.8921], ["Y", 0.6343, 0.9615, 0.6816], ["O", 0.3408, 0.6621, 0.7354], ["O", 0.1696, 0.8427, 0.6531], ["O", 0.4955, 0.4797, 0.6546], ["Y", 0.1774, 0.4383, 0.7553], ["Y", 0.0356, 0.8446, 0.9316], ["O", 0.4899, 0.2964, 0.8001], ["Al", 0.5111, 0.3286, 0.6729], ["Al", 0.5263, 0.7074, 0.7436], ["O", 0.2672, 0.2803, 0.8393], ["Y", 0.3321, 0.0062, 0.6845], ["O", 0.8261, 0.1687, 0.9629], ["Al", 0.4525, 0.3845, 0.8284], ["Al", 0.5789, 0.9772, 0.8127], ["O", 0.6671, 0.8293, 0.9614], ["Al", 0.9514, 0.8582, 0.8136], ["Y", 0.6639, 0.069, 0.7502], ["O", 0.1269, 0.3686, 0.7103], ["O", 0.1627, 0.3447, 0.9627], ["Y", 0.6919, 0.6599, 0.6858], ["O", 0.6616, 0.1972, 0.9173], ["O", 0.209, 0.3867, 0.9004], ["O", 0.5884, 0.0929, 0.8469], ["O", 0.4967, 0.002, 0.6532], ["O", 0.8427, 0.6632, 0.6525], ["O", 0.6646, 0.8156, 0.6538], ["Y", 0.7992, 0.2449, 0.8728], ["O", 0.8855, 0.7625, 0.7127], ["O", 0.7293, 0.4783, 0.9136], ["Y", 0.5187, 0.3684, 0.7438], ["O", 0.3551, 0.165, 0.9645], ["O", 0.8324, 0.0705, 0.8869], ["O", 0.1913, 0.8436, 0.9647], ["O", 0.3073, 0.0378, 0.8408], ["Y", 0.8059, 0.3384, 0.6881], ["Y", 0.2167, 0.4479, 0.8543], ["O", 0.4179, 0.22, 0.7057], ["O", 0.1682, 0.3278, 0.6534], ["O", 0.4748, 0.8629, 0.9114], ["O", 0.4766, 0.9506, 0.7202], ["O", 0.5413, 0.5453, 0.892], ["O", 0.5277, 0.8195, 0.8356], ["O", 0.823, 0.1578, 0.6541], ["O", 0.6632, 0.4464, 0.6986], ["O", 0.3551, 0.1812, 0.6516], ["O", 0.0015, 0.0079, 0.6545], ["Al", 0.841, 0.446, 0.7531], ["O", 0.4884, 0.0073, 0.9613], ["Y", 0.0142, 0.6875, 0.6871], ["Y", 0.0979, 0.6129, 0.8116], ["Y", 0.6433, 0.722, 0.8615], ["O", 0.757, 0.5344, 0.769], ["O", 0.34, 0.6731, 0.6546], ["O", 0.8703, 0.8371, 0.7767], ["Y", 0.2327, 0.2289, 0.9305], ["Al", 0.8772, 0.8806, 0.7375], ["Al", 0.1817, 0.0975, 0.8345], ["O", 0.852, 0.6853, 0.9626], ["O", 0.6863, 0.2789, 0.7447], ["O", 0.9356, 0.399, 0.9068]]}, "definitions": "The barrier for holes is the channel's valence edge less the insulator's, and that for electrons is the insulator's conduction edge less the channel's. By our own rule, the glass's valence edge passes over one filled level for every 20 anions, which in oxides usually puts it 0.2 to 0.7 eV under the highest, and with nitrogen can put it further. Its conduction edge passes over up to as many empty levels that are spread over fewer than ten atoms.", "run_times": ["r²SCAN and HSE06 on the channel's crystal (8 atoms): 8 s on 16 vCPUs (Intel Xeon).", "melt, quench and vibrations of the glass with PET-MAD, 6 runs (110 atoms): 1,494 to 2,301 s each on 4 vCPUs (AMD EPYC).", "r²SCAN relaxation of the glass in the DFT code, 6 runs (110 atoms): 90 to 662 s each on 16 vCPUs (AMD EPYC, Intel Xeon).", "levels of the glass in the DFT code, once with HSE06 and twice with dielectric-dependent PBE0, 6 runs (110 atoms): 173 to 328 s each on 16 vCPUs (AMD EPYC, Intel Xeon).", "melt and quench of the insulator on the channel with PET-MAD, 10 runs (280 atoms): 1,130 to 1,272 s each on 16 vCPUs (AMD EPYC).", "r²SCAN relaxation of the stack in the DFT code, 10 runs (376 atoms): 143 to 517 s each on 16 vCPUs (AMD EPYC, Intel Xeon)."]}